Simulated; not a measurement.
{"formula": "NaN3", "space_group": "R-3m", "property": "band gap", "method": {"name": "HSE06, without phonons or spin–orbit coupling, but for the values that name the coupling", "program": "dft"}, "notes": ["Coordinates of k are in the reciprocal axes of the conventional cell.", "The remaining notes are on the crystal's structure and ground state.", "r²SCAN makes azides too stable beside N₂. So an azide can seem stable though the real one would release energy by giving off N₂."], "values": {"band_gap_eV": 5.35, "gap_type": "indirect", "valence_top_at": "zone-boundary point k = (0, 0, 1.5)", "conduction_bottom_at": "zone-boundary point k = (0.5, 0, 0.5)", "least_direct_gap_eV": 5.81, "least_direct_gap_at": "zone-boundary point k = (0.5, 0, 0.5)", "band_gap_with_spin_orbit_eV": 5.34}, "structure": {"cell": {"a": 3.61, "c": 15.251}, "sites": [["Na", "3a", 0, 0, 0], ["N", "3b", 0, 0, 0.5], ["N", "6c", 0, 0, 0.4231]], "relaxed_in": "r²SCAN", "starting_structure": "a measured one from the Crystallography Open Database"}, "ground_state": {"method": "r²SCAN", "program": "dft", "energy_above_hull_meV_per_atom": 0, "band_gap_eV": 4.48, "magnetic_order": "none"}, "notes_on_the_results": {"notes": ["The gap with spin–orbit coupling is HSE06's, less the 0.01 eV that the coupling takes from the gap in r²SCAN on this structure."], "on_the_method": {"known_error": "In our tests on crystals other than halides to which it gave 4 to 6 eV, HSE06 missed 14 measured band gaps by 0.4 eV on average, nearly always too narrow, and 28 edges of absorption by as much, either way."}}, "run_times": {"this_property": ["HSE06 single point with band energies (4 atoms, 108 k-points, bands at 2 k-points): 4 s on 16 vCPUs (AMD EPYC).", "r²SCAN+SOC single point with band energies (4 atoms, 196 k-points, with a search for the band edges over many further k-points): 8 s on 4 vCPUs (AMD EPYC).", "Together these used 96 vCPU-seconds.", "Of these, the runs added for a study of the band edges with spin–orbit coupling (methods run: r²SCAN+SOC) used 32 vCPU-seconds.", "A calculation may also rest on runs that weren't added for it."]}}